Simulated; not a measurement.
{"formula": "(NH4)2C4O4", "space_group": "P2_1/c", "property": "spin–orbit splittings at the band edges", "method": {"name": "r²SCAN with spin–orbit coupling", "program": "dft", "known_error": "In our tests on 11 semiconductors with no atom heavier than tellurium, r²SCAN's split-off energies were typically 5% under the measured ones (in Carrier and Wei, arXiv:cond-mat/0403409), while its gaps are usually too narrow, and its spin splittings have had only one test against measurement (Sakano et al., arXiv:1205.3005)."}, "notes": ["The bands, and so the gap, were made self-consistent with spin–orbit coupling, with no atom moved.", "The crystal has an inversion, which with time reversal keeps every level twofold, so no band's spins are split.", "Coordinates of k are in the reciprocal axes of the conventional cell.", "The remaining notes are on the crystal's structure and ground state.", "In a crystal of molecules, the gap in r²SCAN+rVV10 was typically 35 to 45% narrower than by G₀W₀ in our tests."], "structure": {"cell": {"a": 3.546, "b": 7.256, "c": 11.83, "beta": 98.2}, "sites": [["C", "4e", 0.0353, 0.1364, 0.477], ["C", "4e", 0.0555, 0.5425, 0.9202], ["H", "4e", 0.3022, 0.0875, 0.0848], ["H", "4e", 0.336, 0.6729, 0.3243], ["H", "4e", 0.3371, 0.0515, 0.865], ["H", "4e", 0.3586, 0.0177, 0.2235], ["O", "4e", 0.0782, 0.198, 0.9524], ["O", "4e", 0.1216, 0.5976, 0.8245], ["N", "4e", 0.4976, 0.057, 0.1559]], "relaxed_in": "r²SCAN+rVV10", "starting_structure": "a calculated one from the Materials Cloud three-dimensional crystals database, as copied in the data set Massive Atomic Diversity"}, "values": {"r²SCAN_gap_without_the_coupling_eV": 3.2, "r²SCAN_gap_with_the_coupling_eV": 3.2, "valence_top_at": "Γ", "conduction_bottom_at": "near k = (0.5, 0.42, 0)", "valence_spin_splitting_meV": 0, "valence_spin_splitting_coefficient_α_eV_Å": 0, "conduction_spin_splitting_meV": 0, "conduction_spin_splitting_coefficient_α_eV_Å": 0}, "ground_state": {"method": "r²SCAN+rVV10", "program": "dft", "energy_above_hull_meV_per_atom": 160, "magnetic_order": "none"}, "notes_on_the_results": {"notes": ["Without the coupling, neither edge is a threefold level that lies clear of the other bands, so no split-off energy is given."]}, "run_times": {"this_property": ["r²SCAN single point (36 atoms, 36 k-points): 12 s on 4 vCPUs (Intel Xeon).", "r²SCAN single point (36 atoms, 144 k-points): 6 s on 16 vCPUs (AMD EPYC).", "r²SCAN single point with band energies, 3 runs (36 atoms, 36 k-points): from 3 s (bands at 8 k-points) to 13 s (bands at 99 k-points) on 16 vCPUs, summing to 25 s.", "r²SCAN+SOC single point with band energies (36 atoms, 36 k-points, with a search for the band edges over many further k-points): 18 s on 16 vCPUs (Intel Xeon).", "Together these used 14 vCPU-minutes."]}}